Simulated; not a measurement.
{"formula": "Cu3B7O13Cl", "space_group": "F-43c", "property": "refractive index and optical absorption", "method": {"name": "r²SCAN by independent particles, moved to HSE06's gap, without excitons, local fields, phonons or spin–orbit coupling", "program": "dft", "known_error": "We have no test on magnets, and in our tests on 54 other crystals with direct gaps over 1.2 eV, it missed the refractive index measured below the gap by 3% on average."}, "notes": ["The onsets share the error of HSE06's gap. In our tests on nine magnetic oxides of copper, HSE06's gap was always wider than the measured one, by 1.4 eV on average.", "The remaining notes are on the crystal's structure and ground state.", "r²SCAN can choose the wrong magnetic order, or give one to a crystal that really has none."], "caution": "Some of these results are doubtful; see the notes after them.", "structure": {"cell": {"a": 11.924}, "sites": [["Cu", "24c", 0, 0.25, 0.25], ["B", "24d", 0.25, 0, 0], ["B", "32e", 0.0812, 0.0812, 0.0812], ["O", "8a", 0, 0, 0], ["O", "96h", 0.0172, 0.0995, 0.1804], ["Cl", "8b", 0.25, 0.25, 0.25]], "relaxed_in": "r²SCAN", "starting_structure": "a calculated one from the Materials Cloud three-dimensional crystals database, as copied in the data set Massive Atomic Diversity"}, "values": {"refractive_index_at_long_wavelengths": 1.79, "electronic_permittivity": 3.19, "refractive_index_at_589_nm": 1.82, "abbe_number": 32, "onset_of_direct_absorption_at_1_per_μm_eV": 3.57, "onset_above_band_gap_eV": 0.02, "onset_of_direct_absorption_at_10_per_μm_eV": 3.62, "direct_absorption_at_589_nm_per_μm": 0, "efficiency_of_an_ideal_solar_cell_0.5_μm_thick_by_direct_absorption_percent": 0.8}, "ground_state": {"method": "r²SCAN", "program": "dft", "energy_above_hull_meV_per_atom": 0, "magnetic_order": "antiferromagnetic"}, "notes_on_the_results": {"notes": ["Every transition is moved up by 2.32 eV, which makes the least direct gap 3.57 eV, as in HSE06. That is also its band gap, to within 0.02 eV.", "The transition across r²SCAN's least direct gap, at X, is forbidden or nearly so: its Kane energy 2|p|²/m is under 0.01 eV. No transition at that point up to 3.0 eV higher has a mean Kane energy of 1 eV. But absorption is strong just above that gap, so the transition across the least direct gap doesn't describe the edge.", "Up to 11 eV, the mean ε₂, smoothed by 0.1 eV, has 7 peaks, of which the lowest in energy and the most prominent are 0.74 at 3.7 eV, 1.4 at 4.8 eV, 2.3 at 7.3 eV and 2.1 at 10.1 eV.", "The shift exceeds the gap that it corrects, so the strength of the absorption near the edge is uncertain. Where that absorption is strong, the index is uncertain too, even at long wavelengths. In a magnet one shift for all transitions is crude, and those within an ion's own shell, which colour many such crystals, are missing.", "The remaining notes are on the crystal's structure and ground state.", "Without a U, the gap in r²SCAN of a compound with moments on an open d shell can be several times too narrow."]}, "run_times": {"this_property": ["HSE06 single point with band energies (48 atoms, 16 k-points, bands at 2 k-points, spin-polarised): 91 s on 16 vCPUs (AMD EPYC).", "r²SCAN single point with independent-particle optics (48 atoms, 5×5×5 k-mesh, 272 bands, k·p interpolation between the k-points, spin-polarised): 1.9 min on 16 vCPUs (AMD EPYC).", "r²SCAN single point with independent-particle optics (48 atoms, 5×5×5 k-mesh, 1 k-point for the optics, 57 empty bands, spin-polarised): 1.7 min on 16 vCPUs (AMD EPYC).", "Together these used 81 vCPU-minutes."]}}